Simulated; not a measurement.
{"film": "amorphous In–Ga–Zn oxide (In:Ga:Zn = 1:3:6)", "defect": "an oxygen vacancy", "method": "Plane-wave PAW DFT in VASP 6.6.1, with the potentials In_d, Ga_d_GW, Zn, O and H, at 450 eV, in a periodic amorphous cell of about 72 metal atoms, made self-consistent at the one k-point (¼, ¼, ¼). Each run begins with a rough one in PBEsol, which in a charged cell gives a BRMIX warning, as it starts from neutral atoms. Every run is a single point at a structure that r²SCAN relaxed in our DFT code, in a cell that a learned potential had quenched. A defect's structure is a minimum from a search about one site. It needn't be the lowest there, nor its charge the stable one. The cell has one defect for about 100 O, and a uniform background cancels any charge. Its O are matched to the perfect film's by the least movement, which also names any vacant site, and a distance from the defect is from the nearest of that site and its H. r²SCAN and LAK are meta-GGAs, and HSE06 is a screened hybrid. A shift is a core electron's binding energy, as XPS sees it, less its element's mean in the perfect cell. An initial-state shift has no hole, and is that of the depth of r²SCAN's 1s level, for the metals too. A shift with the hole comes from the cost in total energy of taking an electron from one atom's O 1s, In 3d, Ga 2p or Zn 2p shell and out of the cell, while the valence electrons relax, without spin, and the atoms and the other core electrons are held. That cost less the 1s level's depth is set against its mean over eight O, or two atoms of that metal, drawn at random from the perfect cell, and the difference is added to the initial-state shift. A defect's cell is aligned with the perfect one on the levels of the half of the atoms that lie furthest from the defect. The atoms described are any hydroxyl's O, the nearest metal to any H on metal and, where electrons are trapped, the nearby metal or pair of metals whose spheres gain most s electrons in r²SCAN. Beside an H, those must also match the metals that hold the electrons in our DFT code. If that leaves no O or no metal, the most changed one is added, which is that within 4 Å whose 1s level the defect moves most, up or down. In, Ga and Zn count as bonded to O within 2.65, 2.35 and 2.5 Å, and to H within 2.45, 2.2 and 2.25, and H to O within 1.3.", "film's_making": "The film is modelled by 8 cubic, periodic and stoichiometric cells of 154 atoms, with no surface and no hydrogen of their own. A learned potential cooled each from a melt, at 10 K/ps from 1,900 to 700 K, at no pressure. r²SCAN relaxed the cells to zero pressure, though a cube keeps a shear stress of about 1 GPa, and aged them: it put a vacancy (neutral, and +2) or a proton at each O, or a hydride beside each metal atom, relaxed, undid that and relaxed again, and kept any form that was over 0.04 eV lower with no O–O or metal–metal bond. A wider search can still find lower ones. A sputtered or ALD film isn't made so, and its structure may differ.", "known_errors": "An initial-state shift can have the wrong sign beside a defect: in our first 450 or so defects, r²SCAN's hole added 0.4 to 1.0 eV at a hydroxyl, and took 0.3 to 1.0 eV from a metal with trapped electrons, 0.2 ± 0.1 from a hydride's metal and 0.1 ± 0.2 from an O beside a vacancy. Beside a charged defect that was alone, with no free carriers, the shifts would be roughly 0.2 eV higher for each positive charge and lower for each negative one, which can be 100% of them, and that isn't added. The few drawn atoms leave the zero of the shifts with a hole unsure by about 0.04 eV, or 8% of a shift of 0.5 eV. In five defects' cells, a cutoff of 600 eV or four k-points moved r²SCAN's shifts by at most 0.01 eV, or 2% of their mean size. Between gases, such shifts were within about 5% of those of PySCF with all electrons, though each metal had only two or three gases. No larger cell was tried, and no second code has repeated a film.", "lab_check": "Against hydroxyls' measured O 1s shifts in eight crystalline hydroxides and oxyhydroxides, r²SCAN's were 14% (0.16 eV) off on average, mostly too small, which passes our bar of 25%. LAK's and HSE06's were 12% off. In amorphous InGaZnO₄, ZnGa₂O₄ and ZnAl₂O₄, seven separations of O 1s from a metal's line, less the same in that metal's own oxide, were 92% (0.23 eV) off in r²SCAN, which misses that bar, though the sources themselves scatter by 0.1 to 0.3 eV. The shifts of metal–metal bonds in GaSe and InSe had the right sign and were 33% too small, but are too few for a test. No shift at a vacancy or a hydride was checked.", "series": "XPS shifts: oxygen vacancies in amorphous In–Ga–Zn oxide (In:Ga:Zn = 1:3:6)", "cell": {"name": "cell 6, site 112, from a later search", "atoms_with_no_defect": "In7 Ga21 Zn42 O84", "side_Å": 12.43, "film's_density_g/cm³": 5.44}, "charge": "+2", "metals_about_the_vacant_site_in_the_perfect_film": "GaZn2", "atoms_within_4_Å_of_the_defect_or_described_below,_by_their_numbers_in_this_cell,_xyz_in_Å": "the vacant site: 0.00 0.00 0.00; O 111: 1.38 -0.88 -1.11; O 86: -1.21 0.55 1.62; Zn 44: 0.76 2.06 -0.58; Zn 33: 0.12 -0.56 2.36; O 103: -0.67 -2.18 -1.68; O 97: 2.44 1.47 0.06; Zn 69: 0.93 -2.65 -0.53; Ga 27: -2.29 -1.63 -0.95; O 84: 0.33 -2.68 1.27; O 149: -2.57 0.11 -1.52; Ga 23: 2.99 -0.15 -0.67; Ga 13: 0.54 -1.13 -2.81; O 95: -0.51 3.17 0.24; Zn 63: -1.26 2.44 1.91; O 87: -2.80 -1.66 0.84; Ga 8: -2.99 0.07 1.57; O 107: 1.92 -1.04 2.98; O 127: 0.28 0.45 -3.79; Zn 64: -1.83 0.43 -3.35; O 78: 1.11 2.89 -2.28; O 150: -0.99 -1.77 3.40", "about_this_form": ["The film doesn't go back once this defect is undone, so its changes include a lasting rearrangement."], "atoms": [{"line": "O 1s of atom 87", "is": "the most changed O within 4 Å", "neighbours_(and_how_many_O_each_metal_has)": "Ga at 1.86 Å (4 O), Ga at 1.89 Å (4 O), In at 2.17 Å (7 O)", "from_the_defect_Å": 3.36, "in_the_perfect_film": "Ga at 1.82 Å (4 O), Ga at 1.95 Å (5 O), In at 2.12 Å (6 O)", "moved_from_there_Å": 0.5, "initial-state_shift_in_r²SCAN_eV": 0.56, "of_which_the_change_from_the_perfect_film_eV": 0.9, "shift_with_the_hole_eV": {"r²SCAN": 0.59, "LAK": 0.62, "HSE06": 0.62}}, {"line": "Zn 2p of atom 44", "is": "the most changed metal within 4 Å", "neighbours": "O at 1.88, 1.90 and 1.93 Å; nearest metal Zn at 2.84 Å", "from_the_defect_Å": 2.27, "in_the_perfect_film": "O at 1.92, 1.97, 1.98 and 2.04 Å; nearest metal Zn at 2.84 Å", "moved_from_there_Å": 0.43, "initial-state_shift_in_r²SCAN_eV": 0.68, "of_which_the_change_from_the_perfect_film_eV": 0.66, "shift_with_the_hole_eV": {"r²SCAN": 0.67, "LAK": 0.65, "HSE06": 0.74}}], "other_atoms_within_4_Å": {"columns": "the atom (and its neighbours), its distance from the defect in Å, its initial-state shift in r²SCAN, and the change in that from the perfect film, in eV", "rows": ["O 111 (Ga2Zn) 1.97 -0.14 0.19", "O 86 (GaZn2, was GaZn3) 2.10 0.01 -0.29", "Zn 33 (4 O) 2.43 0.57 0.12", "O 103 (Ga2Zn2) 2.83 0.20 0.09", "O 97 (Ga2Zn) 2.85 0.12 0.24", "Zn 69 (4 O) 2.86 -0.07 0.22", "Ga 27 (4 O) 2.96 0.18 0.48", "O 84 (InGaZn2, was InGaZn) 2.98 0.33 0.57", "O 149 (Ga2Zn) 2.99 0.16 0.06", "Ga 23 (4 O) 3.07 -0.43 -0.01", "Ga 13 (4 O) 3.07 0.34 0.12", "O 95 (Zn4) 3.22 0.21 0.23", "Zn 63 (4 O) 3.34 -0.39 -0.27", "Ga 8 (4 O, was 5 O) 3.38 0.38 0.31", "O 107 (InGaZn2) 3.70 0.54 0.39", "O 127 (GaZn3) 3.83 0.05 0.03", "Zn 64 (4 O) 3.84 0.03 0.06", "O 78 (GaZn3) 3.85 0.19 -0.07", "O 150 (InZn3, was InGaZn2) 3.96 -0.40 0.18"]}, "initial-state_shifts_in_r²SCAN_of_the_cell's_83_O": {"mean_change_from_the_perfect_film_of_the_12_within_4_Å_eV": 0.21, "greatest_eV": {"here": 0.83, "at_the_same_sites_in_the_perfect_film": 1.05}, "number_over_+0.8_eV": {"here": 1, "at_the_same_sites_in_the_perfect_film": 3}}, "rough_addition_to_the_shifts_beside_the_defect_if_it_were_alone,_with_no_background_or_free_carriers,_as_a_point_charge_in_the_film's_calculated_static_permittivity_eV": 0.46, "mean_seconds_for_one_hole_on_16_vCPUs,_with_the_last_two_starting_from_r²SCAN's_orbitals": {"the start in PBEsol": 216, "r²SCAN": 260, "LAK": 372, "HSE06": 2136}, "run_times": ["r²SCAN ground state, with core levels and field gradients, in VASP, 2 runs (153 to 154 atoms): 322 to 434 s each on 16 vCPUs (Intel Xeon).", "single points with a core hole in r²SCAN, then LAK, then HSE06, in VASP, 2 runs (153 atoms): 2,804 to 3,165 s each on 16 vCPUs (AMD EPYC, Intel Xeon).", "LAK ground state, with core levels and field gradients, in VASP (153 atoms): 543 s on 16 vCPUs (Intel Xeon).", "HSE06 ground state, with core levels and field gradients, in VASP (153 atoms): 2,731 s on 16 vCPUs (AMD EPYC)."]}